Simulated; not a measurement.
{"formula": "Ca3SnSi2O9", "space_group": "P2_1/c", "property": "electronic permittivity and Born charges", "method": {"name": "HSE06 perturbation theory, with the ions held, on the structure from r²SCAN", "program": "dft", "known_error": "In our tests of HSE06 on 19 crystals without moments, the electronic permittivity was typically 2% from the measured one, and at worst 35% too low."}, "notes": ["The indices and the reflectance, at normal incidence, hold well below the gap and above the vibrations, and the polarisability is by Clausius and Mossotti's relation. A single permittivity is a mean over directions, and the single index and the reflectance follow from the mean electronic permittivity. The principal indices are listed lowest first, and the birefringence is their spread.", "Tensors have x along a and y in the plane of a and b, and a Born tensor is that of the atom at its site's listed position, with a row for each direction of the field. An element's sites are numbered in the structure's order.", "The structure's stability wasn't tested in HSE06.", "The values leave out spin–orbit coupling.", "The remaining notes are on the crystal's structure and ground state.", "The gap in r²SCAN is typically 20 to 30% too narrow, by our tests."], "structure": {"cell": {"a": 7.339, "b": 10.062, "c": 10.42, "beta": 91.22}, "sites": [["Ca", "4e", 0.1187, 0.1645, 0.0831], ["Ca", "4e", 0.3636, 0.08, 0.3899], ["Ca", "4e", 0.3722, 0.6944, 0.4035], ["Sn", "4e", 0.1193, 0.5591, 0.1174], ["Si", "4e", 0.1678, 0.6247, 0.685], ["Si", "4e", 0.4004, 0.137, 0.8043], ["O", "4e", 0.0846, 0.0025, 0.2596], ["O", "4e", 0.0899, 0.1168, 0.5093], ["O", "4e", 0.103, 0.7312, 0.2379], ["O", "4e", 0.1458, 0.6058, 0.5333], ["O", "4e", 0.3025, 0.5006, 0.2618], ["O", "4e", 0.3393, 0.6097, 0.0173], ["O", "4e", 0.3539, 0.2322, 0.2199], ["O", "4e", 0.3803, 0.169, 0.9542], ["O", "4e", 0.3836, 0.6078, 0.7316]], "relaxed_in": "r²SCAN", "starting_structure": "a calculated one from the Materials Project"}, "values": {"electronic_permittivity": 2.95, "refractive_index": 1.72, "principal_refractive_indices": [1.713, 1.716, 1.725], "birefringence": 0.012, "reflectance_below_the_gap": 0.07, "electronic_polarisability_Å3_per_formula_unit": 18.1, "electronic_permittivity_tensor": [[2.96, 0, 0.02], [0, 2.93, 0], [0.02, 0, 2.96]], "born_charges_e": [{"site": "Ca1", "mean": 2.45, "tensor": [[2.43, 0.05, 0.04], [0.11, 2.51, -0.2], [0.02, -0.13, 2.43]]}, {"site": "Ca2", "mean": 2.33, "tensor": [[2.49, 0.22, -0.04], [0.13, 2.37, -0.13], [-0.03, -0.19, 2.14]]}, {"site": "Ca3", "mean": 2.4, "tensor": [[2.28, 0, -0.07], [0.1, 2.3, 0.19], [0.02, 0.13, 2.61]]}, {"site": "Sn", "mean": 3.94, "tensor": [[4.05, 0.26, 0.21], [0.2, 3.66, 0.13], [0.09, 0.22, 4.1]]}, {"site": "Si1", "mean": 3.11, "tensor": [[2.95, 0.18, 0.09], [-0.02, 3.36, -0.07], [0.09, -0.49, 3.03]]}, {"site": "Si2", "mean": 3.08, "tensor": [[3.11, 0.22, -0.08], [0.14, 3.17, 0.18], [0.05, 0.36, 2.96]]}, {"site": "O1", "mean": -1.95, "tensor": [[-1.85, 0.47, 0.45], [0.33, -2.01, -0.39], [0.46, -0.51, -2.01]]}, {"site": "O2", "mean": -1.98, "tensor": [[-1.98, 0, -0.26], [-0.02, -2.1, 0.05], [-0.24, 0.1, -1.85]]}, {"site": "O3", "mean": -1.91, "tensor": [[-1.47, -0.23, 0.09], [-0.22, -2.49, -0.13], [0.04, -0.23, -1.78]]}, {"site": "O4", "mean": -1.84, "tensor": [[-1.6, -0.08, -0.09], [-0.05, -1.64, 0.07], [-0.07, 0.11, -2.27]]}, {"site": "O5", "mean": -1.93, "tensor": [[-1.79, 0.53, -0.47], [0.42, -2.16, 0.33], [-0.49, 0.38, -1.84]]}, {"site": "O6", "mean": -2.0, "tensor": [[-2.23, -0.1, 0.2], [-0.16, -1.96, 0.12], [0.18, -0.01, -1.82]]}, {"site": "O7", "mean": -1.88, "tensor": [[-1.71, -0.21, -0.14], [-0.14, -2.01, -0.17], [-0.1, -0.16, -1.93]]}, {"site": "O8", "mean": -1.88, "tensor": [[-1.72, -0.05, 0.08], [-0.03, -1.59, -0.18], [0.06, -0.19, -2.33]]}, {"site": "O9", "mean": -1.94, "tensor": [[-2.96, -0.07, -0.01], [-0.06, -1.42, 0.15], [-0.08, 0.17, -1.44]]}]}, "ground_state": {"method": "r²SCAN", "program": "dft", "energy_above_hull_meV_per_atom": 0, "magnetic_order": "none"}, "run_times": {"this_property": ["HSE06 single point (60 atoms, 4 k-points): 54 s on 16 vCPUs (Intel Xeon).", "HSE06 DFPT permittivity and Born charges with their ground state (60 atoms, 4 k-points, further k-points of its own for the field's response): 3.1 min on 32 vCPUs (Intel Xeon).", "Together these used 1.9 vCPU-hours."]}}